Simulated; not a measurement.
{"material": "amorphous Sb₃₅Ge₂₅Se₄₀", "family": "selector and phase-change alloys", "design": {"base": "Ge", "second": "Se", "second_percent": 40, "third": "Sb", "third_percent": 35, "fourth": null, "fourth_percent": 0}, "nominal_atomic_percent": {"Ge": 25.0, "Sb": 35.0, "Se": 40.0}, "method": "One cell of this glass, which learned potentials quenched from the melt and DFT then relaxed. One cell's values scatter about the glass's. The melts were cooled under a load, which was chosen to bring six trial glasses near their measured densities. So fast a quench leaves more disorder than a real glass has, and the composition may really crystallise or unmix. VASP then calculated the cells in r²SCAN+rVV10 at one k-point, without spin. A learned potential proposes how the ions follow a strain or a field, and directions in which it slides are pinned. That can leave one cell's modulus a fifth too high. The moduli are Voigt's averages, an upper bound. Neighbours are counted within 0.4 Å of the sum of their covalent radii but not across four-membered rings, and their means are over the atoms. The mean bond length averages each kind of bond's median. The formation energy is from the elements' crystals and molecules, with no correction. The electrons' responses are plain r²SCAN's. The spectrum is of independent electrons on a finer mesh, with the empty bands raised by HSE06's shift. Tauc's line is fitted where α is 100,000 to 400,000 per cm. The index is at 1550 nm, from that spectrum alone. The index leaves out the defects' absorption, below the Tauc gap or under 0.25 eV in r²SCAN. A nearly gapless cell's index can be a fifth from the others'.", "check_against_measurements": {"summary": "Against measurements on chalcogenide films and glasses, this method's mean error, and its root-mean-square error in a change, were: density 3% low and 4% (32 cases, and 1 with no value); Young's modulus 14% low and 20% (32 cases); index 7% high and 11% (18 cases); dielectric constant κ 4% high and 24% (8 cases, and 2 with no value); Tauc gap 22% low and 29% (27 cases). Over amorphous materials of all sorts, they were 1% high and 2% for 50 bond lengths, and 1% high and 13% for 53 coordination numbers. Between like materials the Tauc gap did no better than predicting no change. There were too few cases to judge dielectric constant κ. No formation energy or thermal conductivity was compared.", "properties": {"density": {"bar": "met", "least_change_taken_as_resolved": "10%"}, "Young's modulus": {"bar": "missed, with an error in a change of 20%, against a bar of 13% and 44% for predicting no change", "least_change_taken_as_resolved": "22%"}, "refractive index": {"bar": "missed, with an error in a change of 11%, against a bar of 3.5% and 22% for predicting no change", "least_change_taken_as_resolved": "13%"}, "mean bond length": {"bar": "missed, with an error in a change of 2.7% among films, against a bar of 2% and 22% for predicting no change", "least_change_taken_as_resolved": "4%"}, "mean coordination number": {"bar": "missed, with an error in a change of 13% (15% among films), against a bar of 10% and 69% for predicting no change", "least_change_taken_as_resolved": "17%"}}, "failed": {"Tauc gap, between like materials": "an error in a change of 29%, against a bar of 9% and 24% for predicting no change"}}, "atoms_in_the_cell": {"Ge": 26, "Sb": 36, "Se": 41}, "density_g_per_cm3": 5.253, "youngs_modulus_gpa": 28.224, "mean_coordination": 2.99, "mean_bond_length_angstrom": 2.63, "formation_energy_ev_per_atom": -0.054, "bulk_modulus_gpa": 22.286, "shear_modulus_gpa": 10.948, "failures": [], "structure_from_the_learned_potential": {"cubic_cell_side_angstrom": 14.377, "positions_angstrom": {"Ge": [[9.0, 4.023, 7.97], [10.126, 4.979, 3.496], [1.596, 3.657, 14.04], [11.169, 7.984, 4.172], [7.47, 5.111, 14.361], [2.209, 5.965, 9.251], [11.567, 1.269, 4.439], [6.765, 10.532, 7.165], [8.163, 0.667, 14.282], [7.164, 12.605, 8.551], [1.197, 4.086, 10.437], [9.995, 2.13, 0.783], [6.966, 2.075, 2.949], [3.224, 2.833, 10.843], [1.423, 0.731, 8.177], [7.458, 7.41, 6.399], [2.183, 11.234, 1.121], [8.484, 3.835, 1.934], [3.54, 12.22, 9.404], [8.596, 6.594, 10.337], [11.806, 2.983, 13.551], [8.877, 4.963, 12.292], [8.82, 2.658, 11.317], [1.27, 11.603, 6.564], [14.213, 10.496, 11.388], [0.77, 12.4, 12.738]], "Sb": [[9.285, 9.089, 14.104], [11.287, 4.635, 9.27], [5.138, 2.632, 4.868], [3.857, 4.781, 3.227], [2.479, 1.307, 4.81], [11.637, 13.561, 11.911], [9.604, 0.942, 6.25], [9.966, 13.117, 9.226], [1.227, 3.658, 3.816], [13.933, 3.383, 1.376], [2.859, 1.444, 13.087], [7.161, 7.915, 3.425], [12.766, 12.317, 6.436], [12.91, 3.318, 7.143], [2.542, 0.519, 2.062], [13.615, 8.625, 5.161], [3.335, 5.571, 0.434], [4.862, 9.339, 13.545], [8.266, 11.246, 1.398], [5.243, 3.699, 13.875], [5.781, 13.533, 4.769], [4.651, 9.082, 4.508], [7.918, 10.378, 11.892], [0.445, 5.252, 6.105], [5.211, 4.576, 11.125], [12.822, 11.074, 3.792], [14.038, 0.522, 1.437], [6.901, 7.703, 0.479], [14.295, 0.557, 12.916], [13.48, 8.864, 0.198], [10.974, 0.034, 2.156], [10.185, 10.321, 10.029], [3.166, 4.706, 7.058], [0.731, 10.001, 8.851], [8.387, 0.039, 3.841], [3.137, 8.798, 1.558]], "Se": [[5.6, 12.793, 10.385], [0.661, 8.564, 12.564], [2.553, 12.524, 3.061], [13.622, 0.456, 5.242], [3.138, 6.787, 4.737], [0.205, 4.803, 12.44], [3.653, 6.685, 11.007], [3.475, 12.515, 7.038], [12.562, 9.592, 7.373], [10.077, 12.457, 6.602], [10.702, 7.188, 9.377], [6.806, 11.117, 4.812], [5.169, 8.703, 7.14], [10.341, 10.221, 3.743], [11.1, 6.728, 2.12], [8.518, 3.409, 5.754], [8.962, 12.802, 13.794], [6.947, 8.223, 10.758], [0.384, 7.411, 8.76], [8.786, 9.278, 7.274], [14.174, 11.487, 0.57], [9.962, 6.332, 5.5], [1.86, 9.737, 5.235], [7.166, 1.208, 12.193], [11.109, 1.908, 11.379], [1.833, 13.638, 10.237], [11.889, 10.648, 12.11], [12.709, 13.359, 9.545], [3.096, 10.011, 10.091], [0.675, 7.748, 1.888], [6.168, 0.539, 1.237], [11.091, 5.274, 13.026], [5.63, 11.065, 0.968], [7.313, 5.734, 8.416], [3.058, 12.177, 13.475], [6.573, 5.462, 3.457], [12.051, 3.634, 4.125], [14.181, 2.393, 9.393], [6.367, 0.032, 7.116], [7.961, 2.242, 9.161], [3.489, 2.157, 8.534]]}}, "structure_relaxed_by_dft": {"cubic_cell_side_angstrom": 14.432, "positions_angstrom": {"Ge": [[8.986, 4.004, 7.899], [10.046, 4.927, 3.561], [1.493, 3.884, 14.055], [11.599, 7.899, 3.854], [7.527, 5.127, 14.401], [2.235, 6.15, 9.099], [11.482, 1.174, 4.409], [7.016, 10.507, 7.182], [8.073, 0.694, 14.363], [7.358, 12.514, 8.654], [1.265, 4.189, 10.311], [9.969, 2.117, 0.775], [6.914, 2.114, 2.994], [3.22, 2.858, 10.816], [1.527, 0.616, 8.304], [7.777, 7.415, 6.324], [1.859, 11.194, 1.11], [8.451, 3.802, 1.96], [3.665, 12.127, 9.547], [8.639, 6.573, 10.337], [11.765, 2.961, 13.551], [8.884, 4.942, 12.286], [8.761, 2.637, 11.339], [1.301, 11.745, 6.68], [14.24, 10.587, 11.503], [0.876, 12.688, 12.387]], "Sb": [[9.276, 9.125, 14.24], [11.28, 4.538, 9.225], [5.082, 2.317, 4.983], [3.973, 4.839, 3.122], [2.341, 1.366, 4.679], [11.491, 13.546, 12.124], [9.547, 0.812, 6.284], [10.096, 13.117, 9.501], [1.235, 3.771, 3.671], [13.88, 3.498, 1.379], [2.729, 1.643, 13.161], [7.321, 8.005, 3.346], [12.717, 12.403, 6.605], [12.932, 3.118, 7.113], [2.52, 0.367, 2.009], [13.926, 8.758, 5.415], [3.271, 5.786, 0.415], [4.788, 9.571, 13.731], [8.275, 11.309, 1.471], [5.199, 3.874, 13.931], [5.678, 13.753, 4.923], [5.009, 9.439, 4.473], [7.994, 10.328, 11.936], [0.291, 5.149, 5.999], [5.238, 4.575, 11.128], [13.155, 11.23, 3.978], [14.058, 0.627, 1.338], [6.874, 7.726, 0.462], [14.32, 0.746, 12.888], [13.425, 8.856, 0.18], [11.005, 14.413, 2.078], [10.293, 10.279, 10.104], [3.107, 4.987, 6.789], [0.661, 10.147, 8.98], [8.316, 0.018, 3.821], [2.998, 8.829, 1.598]], "Se": [[5.764, 12.567, 10.489], [0.722, 8.707, 12.693], [2.306, 12.472, 3.085], [13.58, 0.486, 5.285], [3.253, 6.787, 4.758], [0.211, 4.95, 12.284], [3.774, 6.744, 10.848], [3.529, 12.606, 7.227], [12.633, 9.731, 7.549], [10.118, 12.503, 6.456], [10.786, 7.093, 9.4], [7.076, 11.152, 4.858], [5.343, 8.76, 7.038], [10.851, 10.183, 3.326], [10.981, 6.526, 1.962], [8.457, 3.37, 5.702], [8.77, 12.836, 13.867], [6.976, 8.203, 10.809], [0.322, 7.559, 8.93], [9.032, 9.25, 7.348], [13.952, 11.423, 0.62], [10.184, 6.467, 5.438], [1.988, 9.682, 5.716], [7.081, 1.233, 12.258], [11.021, 1.81, 11.442], [2.218, 13.776, 10.576], [11.911, 10.657, 12.234], [12.802, 13.424, 9.851], [3.062, 9.973, 10.208], [0.55, 7.774, 1.947], [6.063, 0.615, 1.259], [11.118, 5.244, 12.977], [5.583, 11.076, 1.244], [7.385, 5.774, 8.359], [2.909, 12.265, 13.669], [6.601, 5.581, 3.509], [11.969, 3.549, 4.145], [14.311, 2.397, 9.38], [6.607, 14.38, 7.243], [7.879, 2.295, 9.181], [3.626, 1.874, 8.68]]}}, "run_times": ["melt and quench on a learned NEP in LAMMPS, and an anneal on PET-MAD-S 1.6, 6 runs (97 to 103 atoms): 1,069 to 1,158 s each on 4 vCPUs (AMD EPYC).", "r²SCAN+rVV10 relaxation in VASP, 6 runs (97 to 103 atoms): 406 to 969 s each on 16 vCPUs (AMD EPYC, Intel Xeon).", "r²SCAN response to a field in VASP, with no result, 2 runs: 145 to 5,416 s each on 16 vCPUs (Intel Xeon).", "r²SCAN+rVV10 elastic constants in VASP, 6 runs (97 to 103 atoms): 554 to 1,429 s each on 16 vCPUs (AMD EPYC, Intel Xeon).", "HSE06 levels in VASP, 4 runs (97 to 103 atoms): 136 to 205 s each on 16 vCPUs (AMD EPYC, Intel Xeon).", "r²SCAN optical spectrum in VASP, 4 runs (97 to 103 atoms): 341 to 523 s each on 16 vCPUs (AMD EPYC, Intel Xeon).", "r²SCAN response to a field in VASP, 2 runs (103 atoms): 1,503 to 2,005 s each on 16 vCPUs (AMD EPYC).", "r²SCAN+rVV10 force constants in VASP, 2 runs (103 atoms): 646 to 710 s each on 16 vCPUs (AMD EPYC)."]}